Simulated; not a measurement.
{"formula": "Al4SnO7", "space_group": "Pmn2_1", "property": "doping limits", "method": {"name": "r²SCAN supercells of the charged native defects, at one k-point, corrected for their size, and set against HSE06's band edges", "program": "VASP 6.6.1, with our DFT code for the band edges and the permittivity, and pydefect 0.10.1 for the correction", "known_error": "Where two crystals' limits differed by 0.75 eV or more, the one with the lower value had reached the higher measured carrier density in 26 of 26 p-type pairs, mostly against three oxides, and 36 of 47 n-type ones, and in wide gaps the limits can be too hopeful by 0.7 eV or more."}, "notes": ["The limits are from vacancies of Al, Sn and O; interstitial Al, Sn and O; the antisites O on Al, O on Sn, Al on O, Al on Sn, Sn on O and Sn on Al. Of the sites of O, only three were calculated. Net charges are in brackets, with any spin. With its electrons paired, each is taken at its usual charges, or, if it has none, at growing charges of both signs, up to one that is too great for it, and beyond 4 only as far as its ions' full charges lead. Unpaired electrons are tried where one of those states has a level for them. A listed state needn't be the defect's stable one anywhere in the gap, and at a high charge may include carriers that the host traps beside it. The supercell has 96 atoms, and its images lie 10.4 Å apart. There, at one mean-value k-point, away from Γ, VASP relaxed 129 defect structures with PBEsol, and then, with r²SCAN, each defect's best at each charge that it held. A relaxation stops, often at its first step in the second functional, once it is predicted to gain under 4 meV more in the first or 8 meV in the second, and that gain is counted. One that runs out of steps may have up to 50 meV left. The size correction (after Kumagai and Oba) uses a static permittivity of 5.7 to 8.5 by axis.", "A limit is the Fermi level at which the first of these native defects costs nothing, and says nothing of whether a dopant dissolves or is shallow.", "The remaining notes are on the crystal's structure and ground state.", "The gap in r²SCAN is typically 20 to 30% too narrow, by our tests."], "values": {"host_band_gap_eV": 4.67, "p_type_limit_above_valence_band_eV": 1.12, "n_type_limit_below_conduction_band_eV": null, "growth_for_these_limits": "the only one that competing phases leave"}, "structure": {"cell": {"a": 12.64, "b": 5.177, "c": 4.966}, "sites": [["Al", "4b", 0.1207, 0.1699, 0], ["Al", "4b", 0.2443, 0.6732, 0.0139], ["Sn", "2a", 0, 0.6663, 0.3401], ["O", "2a", 0, 0.3104, 0.1005], ["O", "4b", 0.1237, 0.8375, 0.0835], ["O", "4b", 0.1479, 0.1957, 0.6646], ["O", "4b", 0.2199, 0.3643, 0.1676]], "relaxed_in": "r²SCAN", "starting_structure": "a calculated one from the Alexandria database"}, "ground_state": {"method": "r²SCAN", "program": "our DFT code", "energy_above_hull_meV_per_atom": 110, "magnetic_order": "none"}, "notes_on_the_results": {"notes": ["Aligned by the mean electrostatic potential, HSE06's valence-band top lies 0.50 eV below r²SCAN's, and its conduction-band bottom 0.22 eV above r²SCAN's, whose gap is 3.95 eV with the supercell's settings. These values leave out spin–orbit coupling, which narrows the ground state's gap by 0.02 eV. The chemical potentials are bounded by the crystal's competing phases, calculated in our DFT code with r²SCAN at 0 K, and by O₂ at 1000 K and 1 bar, with free energies from CODATA and the NIST-JANAF tables. Any lower form of its own formula is ignored. These energies put the crystal 110 meV per atom above its competing phases of other formulas, so it is taken as level with them, which narrows the chemical potentials' range or fixes them. No growth is in equilibrium with so unstable a crystal. Its own atoms' chemical potentials are on average 0.11 eV higher than those that are used, and one element's may be many times that, which could shift a limit either way.", "p-type limit: 1.12 eV, counted from the valence-band top into the gap. With the Fermi level there, the O vacancy (2+) costs nothing. This is with chemical potentials, counted from the elements at 0 K, of −4.07 eV for Al, 0.00 eV for Sn and −2.80 eV for O, in equilibrium with elemental Sn, solid Al₂O₃ from the Materials Project and solid SnO₂ from the Materials Project.", "In that growth, with the Fermi level at the valence-band top, the formation energies, in the order in which the donors would pin it, are −2.25 eV for the O vacancy (2+), −3.89 eV for Sn on O (4+), −2.79 eV for interstitial Sn (3+, spin 1/2), −3.70 eV for interstitial Sn (4+), −2.61 eV for interstitial Al (3+), −1.65 eV for interstitial Sn (2+), −2.46 eV for Sn on O (3+, spin 1/2), −0.79 eV for Sn on Al (+), −1.14 eV for interstitial Al (2+, spin 1/2), −2.22 eV for Al on O (5+), −0.64 eV for Al on O (4+, spin 1/2), 0.32 eV for Sn on O (2+), 0.53 eV for Al on O (3+), 0.28 eV for interstitial Sn (+, spin 1/2), 0.31 eV for Al on Sn (+), 2.48 eV for Al on O (2+, spin 1/2), 2.83 eV for Sn on O (+, spin 1/2), 11.09 eV for O on Al (3+), 5.11 eV for Al on O (+), 10.33 eV for O on Al (2+, spin 1/2) and 10.06 eV for O on Al (+). Where a defect costs more at a greater charge, by these energies it never takes that charge with the Fermi level in the gap. Around the O vacancy (2+), one Al atom nearby moves 1.3 Å away from the site, and then has 4 O at 1.73 to 1.86 Å, while one other Al atom moves 0.8 Å away from the site.", "n-type limit: not settled, since the whole cell rearranged around one form of O on Al (5−), which might pin first. The structures that did settle put it at 0.85 eV or more, counted from the conduction-band bottom into the gap. With the Fermi level at that value, interstitial O (2−) costs nothing. This is in the same growth.", "In that growth, with the Fermi level at the conduction-band bottom, the formation energies, in the order in which the acceptors would pin it, are −1.70 eV for interstitial O (2−), −1.53 eV for the Sn vacancy (2−), −2.99 eV for O on Sn (4−), −2.24 eV for the Al vacancy (3−), −3.38 eV for O on Al (5−), −2.45 eV for O on Al (4−, spin 1/2), −0.77 eV for the Al vacancy (2−, spin 1/2), −0.86 eV for O on Sn (3−, spin 1/2), −0.05 eV for Sn on Al (−), 0.88 eV for O on Al (3−), 1.14 eV for interstitial O (−, spin 1/2), 4.64 eV for Sn on O (4−), 2.56 eV for O on Sn (2−), 4.36 eV for Sn on O (3−, spin 1/2), 3.36 eV for O on Al (2−, spin 1/2), 3.96 eV for Sn on O (2−), 8.97 eV for Al on O (3−), 8.86 eV for Al on O (2−, spin 1/2), 4.59 eV for Sn on O (−, spin 1/2), 7.19 eV for O on Al (−) and 8.21 eV for Al on O (−). Where a defect costs more at a greater charge, by these energies it never takes that charge with the Fermi level in the gap. For Sn on O (5−) there is only a rough estimate from PBEsol, by which it would pin the Fermi level later. Interstitial O (2−) has 2 Al at 1.87 Å and 1 Sn at 2.07 Å, and 4 O atoms have moved 0.7 to 0.9 Å away from it.", "HSE06 often falls short in a gap this wide. DD-RSH-CAM, a hybrid whose exact exchange follows the crystal's screening in r²SCAN, puts the band edges 6.2 eV apart, by our DFT code and without spin–orbit coupling. In oxides that is often 0.5 eV or more too wide. With its edges in place of HSE06's, the same defects would give a p-type limit of 2.15 eV. In our tests on four oxides and nitrides, published n-type limits lay within about 0.2 eV of DD-RSH-CAM's, and three p-type ones between the two hybrids'.", "O on Sn (2+), O on Sn (+) and O on Sn (−) are left out, since each doesn't hold that charge here, and takes electrons from the valence band or from distant atoms. Whether a defect holds a charge was tested only in PBEsol or r²SCAN, so a state that is left out might be held with the Fermi level between r²SCAN's band edge and HSE06's. One of the runs for O on Al (−) gave no usable energy, so a cheaper form may have been missed. A hole or an electron in a wide orbital that is made of a band's own states is taken to move with that band's edge from r²SCAN to HSE06. The formation energies above include that change, which is 0.99 eV for O on Al (3+) and 0.50 eV for O on Al (2+, spin 1/2)."]}, "run_times": {"this_property": ["Our DFT code, r²SCAN single point (24 atoms, 32 k-points): 14 s on 4 vCPUs (AMD EPYC).", "Our DFT code, HSE06 single point with band energies (24 atoms, 18 k-points, bands at 1 k-point): 74 s on 16 vCPUs (AMD EPYC).", "Our DFT code, r²SCAN single point with band energies (24 atoms, 64 k-points, bands at 4 k-points): 19 s on 4 vCPUs (AMD EPYC).", "Our DFT code, r²SCAN DFPT Γ-point phonons, permittivity and Born charges with their ground state (24 atoms, 32 k-points, further k-points of its own for the field's response): 62 s on 16 vCPUs (AMD EPYC).", "pydefect, finite-size charge corrections, 170 runs: 2 to 4 s each on 4 vCPUs, summing to 7.4 min.", "Our DFT code, r²SCAN DFPT permittivity and Born charges with their ground state (24 atoms, 32 k-points, further k-points of its own for the field's response): 15 s on 16 vCPUs (AMD EPYC).", "Our DFT code, RPA@r²SCAN dielectric matrix at one q-point with its ground state (24 atoms, 4 k-points, 1,356 empty bands, 150 eV screening cutoff): 2.0 min on 16 vCPUs (AMD EPYC).", "Our DFT code, DD-RSH-CAM single point (24 atoms, 18 k-points): 99 s on 16 vCPUs (AMD EPYC).", "Our DFT code, DD-RSH-CAM's screened stand-in single point with band energies (24 atoms, 18 k-points, bands at 1 k-point): 72 s on 16 vCPUs (AMD EPYC).", "Its runs, timed or not, include those on the perfect crystal, and any on an element, but not those behind its hull of competing phases."]}}